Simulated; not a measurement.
{"formula": "YTiO3F", "space_group": "C2/m", "property": "band gap", "method": {"name": "HSE06, without phonons or spin–orbit coupling, but for the values that name the coupling", "program": "dft"}, "notes": ["HSE06's band edges were sought on its k-mesh, at points where the ground state's bands lie at or near their edges, and where its own levels pointed to a narrower gap. So a place that symmetry doesn't fix is usually taken from those bands, and is only rough.", "Coordinates of k are in the reciprocal axes of the conventional cell."], "structure": {"cell": {"a": 9.974, "b": 3.73, "c": 9.06, "beta": 105.25}, "sites": [["Y", "4i", 0.2376, 0, 0.1812], ["Ti", "4i", 0.384, 0, 0.5801], ["O", "4i", 0.1736, 0, 0.4306], ["O", "4i", 0.3625, 0, 0.779], ["O", "4i", 0.4256, 0, 0.3678], ["F", "4i", 0.1595, 0, 0.9232]], "relaxed_in": "r²SCAN", "starting_structure": "a calculated one, made by putting other elements into a structure from the Materials Project or the Crystallography Open Database and relaxing it with the learned potential PET-OMat"}, "values": {"band_gap_eV": 5.27, "gap_type": "indirect", "valence_top_at": "near k = (0.2, 0.3, −0.49)", "conduction_bottom_at": "zone-boundary point k = (1, 0, 0)", "least_direct_gap_eV": 5.34, "least_direct_gap_at": "zone-boundary point k = (1, 0, −0.5)", "band_gap_with_spin_orbit_eV": 5.27}, "ground_state": {"method": "r²SCAN", "program": "dft", "energy_above_hull_meV_per_atom": 38, "band_gap_eV": 3.97, "magnetic_order": "none"}, "notes_on_the_results": {"notes": ["Spin–orbit coupling doesn't change the gap in r²SCAN on this structure, and so is taken not to change HSE06's."], "on_the_method": {"known_error": "In our tests on 35 oxides of early transition metals to which it gave over 4 eV, HSE06's gap was always wider than the measured one, mostly an edge of absorption, by 1.0 eV on average."}}, "run_times": {"this_property": ["HSE06 single point with band energies (12 atoms, 36 k-points, bands at 4 k-points): 17 s on 16 vCPUs (AMD EPYC).", "r²SCAN+SOC single point with band energies (12 atoms, 72 k-points, with a search for the band edges over many further k-points): 15 s on 16 vCPUs (AMD EPYC).", "Together these used 8.5 vCPU-minutes.", "Of these, the runs added for a study of the band edges with spin–orbit coupling (methods run: r²SCAN+SOC) used 4.0 vCPU-minutes.", "A calculation may also rest on runs that weren't added for it."]}}